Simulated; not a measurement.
{"formula": "Ca3Cu2Al7", "space_group": "R-3m", "property": "vacancy", "of": {"defect": "Ca vacancy", "site": ["Ca", "6c", 0, 0, 0.1431], "charge": 0}, "method": {"name": "r²SCAN supercell, relaxed in a fixed cell", "program": "dft", "known_error": "In 25 pure metals the vacancy's energy was 0.3 eV from the measured one on average and up to 1.1 eV off; no alloy or metallic compound was checked, and of magnetic compounds only two oxides, whose O vacancies were 0.3 and 0.9 eV too high."}, "notes": ["It is in a supercell of 48 atoms that repeats every 10.7 Å.", "In the compound the chemical potential of Ca is at most its element's, and wherever it is lower, the vacancy costs less by as much.", "An element's sites are numbered in the order in which the structure lists them."], "structure": {"cell": {"a": 5.556, "c": 25.656}, "sites": [["Ca", "3a", 0, 0, 0], ["Ca", "6c", 0, 0, 0.1431], ["Cu", "6c", 0, 0, 0.3349], ["Al", "3b", 0, 0, 0.5], ["Al", "18h", 0.1649, 0.8351, 0.2566]], "relaxed_in": "r²SCAN", "starting_structure": "a calculated one from the Materials Project"}, "values": {"formation_energy_with_its_atom_put_in_its_element_eV": 2.31, "the_same_with_no_atom_moved_eV": 2.43, "element_as": "fcc Ca (space group Fm-3m)", "change_of_net_moment_muB": 0.0}, "ground_state": {"method": "r²SCAN", "program": "dft", "energy_above_hull_meV_per_atom": 3, "magnetic_order": "none"}, "notes_on_the_results": {"notes": ["Of the sites that DFT relaxed, the cheapest is Ca2.", "Relaxing moves the nearest atoms: 12 Al by 0.01 Å outwards on average; 4 Ca by 0.12 Å inwards on average.", "A learned potential (PET-OMat) gave DFT its first guesses, and found no other low minimum by pushing the atoms around this vacancy. Also relaxed: Ca1, 0.90 eV higher (its largest move is Ca's 0.09 Å). That comparison is only on the relaxation's coarser k-points."]}, "run_times": {"this_property": ["The learned potential PET-OMat, relaxations of a supercell with a vacancy (47 atoms, 2 defect positions): 23 s on 16 vCPUs (Intel Xeon).", "r²SCAN relaxation in a fixed cell, 3 runs (3×3×3 k-mesh): from 37 s (47 atoms, 3 steps) to 46 s (47 atoms, 4 steps) on 4 vCPUs, summing to 2.1 min.", "r²SCAN single point, 9 runs: from 8 s (12 atoms, 108 k-points) to 3.4 min (47 atoms, 196 k-points) on 4 vCPUs, summing to 11 min.", "Together these used 58 vCPU-minutes.", "Its runs, timed or not, include those on the perfect crystal, but not any shared ones behind its element's energy."]}}